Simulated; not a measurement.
{"formula": "V3O4F2", "space_group": "Pmn2_1", "property": "electronic permittivity and Born charges", "method": {"name": "HSE06 perturbation theory, with the ions held, on the structure from r²SCAN+U (U = 1 eV on V), in its magnetic order", "program": "dft", "known_error": "In our tests of HSE06 on 15 magnetic insulators, beside four in which it gave no value or didn't finish, the electronic permittivity was typically 6% from the measured one, and no crystal's mean error was much over 10%, except in two compounds of Eu, whose values were 20 and 51% too high."}, "notes": ["The indices and the reflectance, at normal incidence, hold well below the gap and above the vibrations, and the polarisability is by Clausius and Mossotti's relation. A single permittivity is a mean over directions, and the single index and the reflectance follow from the mean electronic permittivity. The principal indices are listed lowest first, and the birefringence is their spread.", "Tensors have x along a and y in the plane of a and b, and a Born tensor is that of the atom at its site's listed position, with a row for each direction of the field. An element's sites are numbered in the structure's order.", "The structure's stability wasn't tested in HSE06.", "The remaining notes are on the crystal's structure and ground state.", "In our tests on oxides, the gap in r²SCAN with a U missed measured ones by 0.5 eV on average, and was about as often too wide as too narrow.", "r²SCAN+U can choose the wrong magnetic order, or give one to a crystal that really has none."], "caution": "Some of these results are doubtful; see the notes after them.", "values": {"electronic_permittivity": 5.79, "refractive_index": 2.41, "principal_refractive_indices": [2.255, 2.392, 2.562], "birefringence": 0.307, "reflectance_below_the_gap": 0.17, "electronic_polarisability_Å3_per_formula_unit": 13.9, "electronic_permittivity_tensor": [[5.72, 0, 0], [0, 5.09, 0], [0, 0, 6.56]], "born_charges_e": [{"site": "V1", "mean": 3.96, "tensor": [[3.67, 0, 0], [0, 3.87, 0.82], [0, 0.99, 4.35]]}, {"site": "V2", "mean": 3.79, "tensor": [[4.47, 0, 0], [0, 2.92, 0.99], [0, -0.09, 3.98]]}, {"site": "V3", "mean": 4.87, "tensor": [[5.2, 0, 0], [0, 4.53, 0], [0, 2.26, 4.87]]}, {"site": "O1", "mean": -2.46, "tensor": [[-3.15, 0, 0], [0, -2.51, -1.51], [0, -0.84, -1.73]]}, {"site": "O2", "mean": -2.23, "tensor": [[-2.08, 0, 0], [0, -1.48, -0.54], [0, -1.67, -3.14]]}, {"site": "O3", "mean": -2.6, "tensor": [[-2.84, 0, 0], [0, -1.51, -0.51], [0, -1.6, -3.43]]}, {"site": "O4", "mean": -2.39, "tensor": [[-2.68, 0, 0], [0, -2.38, -0.8], [0, -1.74, -2.12]]}, {"site": "F1", "mean": -1.46, "tensor": [[-1.15, 0, 0], [0, -1.68, -0.96], [0, -0.84, -1.54]]}, {"site": "F2", "mean": -1.48, "tensor": [[-1.45, 0, 0], [0, -1.77, -1.23], [0, -0.56, -1.24]]}]}, "structure": {"cell": {"a": 3.017, "b": 4.606, "c": 13.656}, "sites": [["V", "2a", 0, 0.1911, 0], ["V", "2a", 0, 0.2548, 0.3271], ["V", "2a", 0, 0.3034, 0.6513], ["O", "2a", 0, 0.5235, 0.0913], ["O", "2a", 0, 0.5521, 0.7566], ["O", "2a", 0, 0.9292, 0.8926], ["O", "2a", 0, 0.9911, 0.5653], ["F", "2a", 0, 0.5828, 0.4273], ["F", "2a", 0, 0.9253, 0.2254]], "relaxed_in": "r²SCAN+U (U = 1 eV on V)", "starting_structure": "a calculated one from the Materials Project"}, "ground_state": {"method": "r²SCAN+U", "program": "dft", "energy_above_hull_meV_per_atom": 16, "magnetic_order": "ferromagnetic"}, "notes_on_the_results": {"notes": ["Where the gap without exact exchange is narrow or closed, as it is here, HSE06's electronic permittivity can be far off.", "The remaining notes are on the crystal's structure and ground state.", "Another structure of this formula, one from the Materials Project in space group Pmn2_1 too but with its atoms arranged differently, lies 15 meV per atom below the crystal."]}, "run_times": {"this_property": ["HSE06 single point (18 atoms, 48 k-points, spin-polarised): 7.6 min on 16 vCPUs (AMD EPYC).", "HSE06 DFPT permittivity and Born charges with their ground state (18 atoms, 48 k-points, further k-points of its own for the field's response, spin-polarised): 16 min on 32 vCPUs (Intel Xeon).", "Together these used 10 vCPU-hours."]}}